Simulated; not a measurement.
{"material": "amorphous Al₀.₆Ta₀.₄O₁.₉ on monolayer WSe₂", "family": "amorphous insulators on monolayer channels", "design": {"channel": "WSe2", "host": "Al", "guest": "Ta", "share": 0.4, "nitrogen": 0}, "what": "one periodic stack of amorphous Al₀.₆Ta₀.₄O₁.₉ and monolayer WSe₂, with two interfaces", "formula": "Al26Ta18W12H8O88Se24", "method": "A stack is periodic, with one perfect trigonal prismatic sheet of 12 formula units between the two faces of a film of the insulator. The film was melted and quenched alone by the learned potential PET-MAD, with every mass set to 25 u, and four hydrogens on each face, which extra anions balance (two H₂O in an oxide). Restraints kept it within 21 Å, the anions apart, and each hydrogen on an anion near its face. That potential, with D3's dispersion, laid the sheet on the film and set the stack's height. Then r²SCAN+rVV10 relaxed its atoms for up to about eight steps at Γ, and r²SCAN at one other k-point lined up the sheet and the film's middle by the potentials at their atoms. The insulator's edges are medians over 6 cells of the glass alone, which PET-MAD quenched and r²SCAN relaxed. They are from PBE0 with 1/ε∞ of exact exchange, in one snapshot of PET-MAD's zero-point and 300 K vibrations. The sheet is cut from the 2H crystal, as r²SCAN+rVV10 relaxes that. Its edges are the free sheet's in HSE06, each moved as spin–orbit coupling moves r²SCAN's. The code is our DFT code, but for the crystal, the spin–orbit shifts and the glass's ε∞, which are VASP's.", "check_against_measurements": {"summary": "This method failed its check, against 20 barriers for holes by photoemission on MoS₂ and WS₂ of one or more layers. A change of insulator was 1.31 eV off (root mean square), where 0.5 was allowed and predicting no change gives 1.28. The values were 1.0 eV off, and the worst, one each of TiO₂ and ZnO, 2.5 eV. Three changes of channel on silica were 0.95 eV off, against 0.57. Six conduction edges by internal photoemission were from 0.4 eV too low to 1.4 eV too high. These figures are from before hydrogen was tethered to the anions in the melt. The channel's gap, which the barrier for electrons subtracts, is unchecked, as are the density, the permittivity and the bonds.", "properties": {}}, "caveats": ["The barriers rest on the dipoles of the film's faces, which the potential and the assumed amount of hydrogen set, and the standard errors leave that out. The potential feels no long-range field, and nothing keeps a film unpolarised. So a stack's barriers are for the film's middle, between faces whose own can differ by 2 eV. An insulator that is grown on a sheet may meet it quite differently, and its screening of the sheet's gap isn't included.", "A stack has a gap if r²SCAN gives it over 0.3 eV at its one k-point. The others are averaged in, and the mean is unsound if they are the majority.", "By our own rule, a cell is partly crystallised if its cations' strongest Bragg peak is over half a perfect crystal's. Glassy ones have 0.15 to 0.4 of it, and some lie between.", "The hybrid's gaps of these glasses can miss those of real films by about 2 eV either way. Silica's is 9.9 eV against a measured 8.9 (Afanas'ev and Stesmans, 2000).", "The quick quench leaves defects in some films, such as molecules of water, or silicon with under four anions."], "this_stack": {"electron_barrier_ev": -0.045, "hole_barrier_ev": 4.77, "r2scan_gap_at_one_k_point_ev": 1.257}, "mean_of_all_stacks": {"electron_barrier_ev": 0.874, "hole_barrier_ev": 3.851, "percent_with_a_gap": 100.0}, "partly_crystallised": false, "strongest_bragg_peak_of_the_cations": 0.164, "closest_pair_across_without_hydrogen": {"atoms": "Se–O", "angstrom": 3.01}, "hydrogens_on_no_anion": 0, "oxygens_with_two_or_more_hydrogens": 0, "quench_ps": 13.8, "structure_from_learned_potential": {"lattice_angstrom": [[11.424, 0.0, 0.0], [-5.712, 9.894, 0.0], [0.0, 0.0, 25.186]], "sites_fractional": [["W", 0.1751, 0.6793, 0.0665], ["Se", 0.8404, 0.3446, 0.0008], ["Se", 0.8405, 0.3464, 0.1325], ["W", 0.3422, 0.0122, 0.0669], ["Se", 0.0088, 0.68, 0.0007], ["Se", 0.0078, 0.6794, 0.1324], ["W", 0.1748, 0.1802, 0.0669], ["Se", 0.8423, 0.8469, 0.0002], ["Se", 0.8413, 0.8459, 0.1318], ["W", 0.3409, 0.5124, 0.066], ["Se", 0.0083, 0.1805, 0.0011], ["Se", 0.0077, 0.1795, 0.133], ["W", 0.5078, 0.845, 0.0659], ["Se", 0.174, 0.5123, 0.0002], ["Se", 0.175, 0.5126, 0.1325], ["W", 0.508, 0.3457, 0.0667], ["Se", 0.1761, 0.0134, 0.001], ["Se", 0.1749, 0.0129, 0.1326], ["W", 0.6742, 0.6795, 0.0657], ["Se", 0.3417, 0.3451, 0.0004], ["Se", 0.3424, 0.3472, 0.1327], ["W", 0.8417, 0.0131, 0.0665], ["Se", 0.5075, 0.6786, 0.9994], ["Se", 0.5076, 0.6786, 0.1315], ["W", 0.6738, 0.1779, 0.0669], ["Se", 0.3414, 0.8462, 0.0002], ["Se", 0.3425, 0.8453, 0.1322], ["W", 0.8414, 0.5131, 0.0663], ["Se", 0.5076, 0.1781, 0.0011], ["Se", 0.5084, 0.1801, 0.1331], ["W", 0.0084, 0.8463, 0.0664], ["Se", 0.6739, 0.5117, 0.0003], ["Se", 0.675, 0.514, 0.1316], ["W", 0.0081, 0.3463, 0.0668], ["Se", 0.6751, 0.0125, 0.0006], ["Se", 0.6741, 0.0111, 0.1326], ["O", 0.3976, 0.5077, 0.3995], ["Al", 0.5818, 0.3922, 0.7479], ["Ta", 0.3035, 0.5115, 0.3367], ["O", 0.7999, 0.9772, 0.7101], ["Ta", 0.412, 0.0612, 0.3833], ["Al", 0.61, 0.7986, 0.5774], ["Al", 0.7951, 0.0484, 0.5066], ["Ta", 0.5138, 0.6372, 0.7549], ["Al", 0.8843, 0.9528, 0.337], ["Al", 0.9628, 0.3608, 0.7814], ["O", 0.6868, 0.7505, 0.7796], ["O", 0.4518, 0.2411, 0.7765], ["O", 0.9848, 0.9737, 0.7866], ["O", 0.9564, 0.0629, 0.5178], ["O", 0.7229, 0.799, 0.6241], ["O", 0.3206, 0.8656, 0.3577], ["O", 0.8272, 0.2125, 0.7481], ["O", 0.6191, 0.2801, 0.5862], ["Ta", 0.7191, 0.5963, 0.5051], ["O", 0.8235, 0.3316, 0.8292], ["O", 0.1158, 0.4256, 0.7438], ["O", 0.9999, 0.2304, 0.6604], ["O", 0.238, 0.9969, 0.7538], ["O", 0.0159, 0.5097, 0.4838], ["Al", 0.307, 0.17, 0.7347], ["O", 0.7154, 0.8376, 0.359], ["O", 0.0592, 0.5435, 0.8139], ["O", 0.2428, 0.6285, 0.3788], ["O", 0.4348, 0.7238, 0.5942], ["O", 0.3751, 0.2276, 0.563], ["O", 0.7687, 0.2972, 0.4207], ["O", 0.7492, 0.9897, 0.4458], ["O", 0.7489, 0.6081, 0.5791], ["O", 0.3409, 0.0499, 0.8562], ["Al", 0.998, 0.925, 0.5113], ["Al", 0.8504, 0.545, 0.3309], ["Al", 0.0049, 0.2299, 0.3779], ["O", 0.4647, 0.9862, 0.5752], ["O", 0.4793, 0.4831, 0.6174], ["O", 0.8528, 0.1704, 0.3431], ["O", 0.5848, 0.0228, 0.3709], ["O", 0.288, 0.8055, 0.7969], ["Ta", 0.8643, 0.5238, 0.8188], ["O", 0.0213, 0.6346, 0.31], ["Al", 0.5962, 0.5465, 0.2712], ["Ta", 0.7048, 0.1295, 0.815], ["O", 0.6523, 0.6871, 0.2297], ["O", 0.4429, 0.196, 0.4408], ["O", 0.2339, 0.4216, 0.6484], ["O", 0.5129, 0.4507, 0.4951], ["Ta", 0.6424, 0.1262, 0.5794], ["O", 0.5377, 0.0495, 0.7812], ["O", 0.7864, 0.4842, 0.491], ["Al", 0.1436, 0.3173, 0.7036], ["O", 0.2419, 0.8437, 0.2529], ["Ta", 0.7221, 0.2227, 0.3548], ["O", 0.6799, 0.9683, 0.5584], ["O", 0.1249, 0.9964, 0.466], ["Ta", 0.8614, 0.7616, 0.6253], ["O", 0.3784, 0.218, 0.6717], ["Ta", 0.3802, 0.2678, 0.4907], ["O", 0.1447, 0.3526, 0.3423], ["O", 0.247, 0.0451, 0.3656], ["O", 0.6413, 0.1246, 0.885], ["Al", 0.9528, 0.6227, 0.4555], ["O", 0.5427, 0.3142, 0.8888], ["O", 0.663, 0.6436, 0.4345], ["O", 0.6931, 0.4854, 0.7977], ["Al", 0.1636, 0.5356, 0.5218], ["O", 0.8983, 0.9679, 0.2692], ["O", 0.7584, 0.0028, 0.821], ["O", 0.077, 0.3477, 0.5462], ["O", 0.2708, 0.7295, 0.5108], ["O", 0.8584, 0.5943, 0.3972], ["Al", 0.3664, 0.9801, 0.8008], ["O", 0.9882, 0.8809, 0.5795], ["Al", 0.8813, 0.3382, 0.4735], ["O", 0.1802, 0.2121, 0.743], ["Ta", 0.2091, 0.6356, 0.7667], ["O", 0.4816, 0.4668, 0.7401], ["Al", 0.3443, 0.8112, 0.5726], ["O", 0.0293, 0.0604, 0.8909], ["Ta", 0.1065, 0.6486, 0.6484], ["O", 0.0186, 0.086, 0.376], ["O", 0.9589, 0.4359, 0.6443], ["O", 0.1167, 0.7478, 0.4339], ["O", 0.5844, 0.4056, 0.24], ["O", 0.2666, 0.6121, 0.2796], ["O", 0.9882, 0.2716, 0.446], ["O", 0.9585, 0.721, 0.8067], ["O", 0.7311, 0.6018, 0.3193], ["O", 0.3618, 0.6203, 0.7909], ["O", 0.5373, 0.1973, 0.3388], ["O", 0.246, 0.6465, 0.6898], ["O", 0.101, 0.7256, 0.7222], ["O", 0.7186, 0.1389, 0.644], ["Al", 0.0699, 0.3793, 0.6155], ["Ta", 0.2889, 0.7749, 0.4345], ["O", 0.9398, 0.8318, 0.6963], ["Al", 0.4057, 0.2202, 0.8486], ["O", 0.208, 0.8043, 0.6103], ["Al", 0.3887, 0.5742, 0.6362], ["Al", 0.8349, 0.1312, 0.6891], ["Ta", 0.0917, 0.1528, 0.8256], ["O", 0.0157, 0.2577, 0.8229], ["O", 0.884, 0.4674, 0.7436], ["O", 0.1611, 0.5642, 0.5913], ["Al", 0.8314, 0.4545, 0.6782], ["O", 0.4831, 0.7709, 0.4307], ["Al", 0.8059, 0.9237, 0.772], ["Al", 0.0704, 0.2338, 0.4979], ["Al", 0.7758, 0.7041, 0.3788], ["Al", 0.6348, 0.9092, 0.3973], ["O", 0.2251, 0.2665, 0.4729], ["O", 0.6513, 0.3952, 0.6826], ["Ta", 0.2051, 0.7199, 0.3093], ["Al", 0.0912, 0.9864, 0.3983], ["O", 0.9008, 0.7473, 0.4889], ["O", 0.9433, 0.8471, 0.3691], ["O", 0.4342, 0.5073, 0.2954], ["O", 0.3123, 0.5383, 0.4965], ["Ta", 0.4758, 0.6135, 0.4605], ["O", 0.9169, 0.624, 0.6485], ["Ta", 0.0477, 0.8464, 0.7534], ["O", 0.7954, 0.379, 0.3134], ["O", 0.787, 0.2043, 0.5223], ["O", 0.8516, 0.5367, 0.8936], ["O", 0.6077, 0.7028, 0.5222], ["O", 0.4936, 0.68, 0.688], ["O", 0.3977, 0.9579, 0.449], ["O", 0.2714, 0.2544, 0.8453], ["Ta", 0.4967, 0.3313, 0.6216], ["H", 0.7479, 0.7304, 0.2236], ["H", 0.2166, 0.9122, 0.2507], ["H", 0.8116, 0.917, 0.2522], ["H", 0.577, 0.3339, 0.2622], ["H", 0.6042, 0.4088, 0.8828], ["H", 0.0769, 0.0284, 0.9128], ["H", 0.6129, 0.1886, 0.896], ["H", 0.8422, 0.4692, 0.919]]}, "structure_after_r2scan": {"lattice_angstrom": [[11.424, 0.0, 0.0], [-5.712, 9.894, 0.0], [0.0, 0.0, 25.186]], "sites_fractional": [["W", 0.1825, 0.7035, 0.068], ["Se", 0.8484, 0.3687, 0.0025], ["Se", 0.8483, 0.3706, 0.1347], ["W", 0.3492, 0.036, 0.0682], ["Se", 0.0162, 0.7043, 0.0019], ["Se", 0.0153, 0.7028, 0.1345], ["W", 0.1825, 0.2041, 0.0688], ["Se", 0.8488, 0.8704, 0.0019], ["Se", 0.8475, 0.8685, 0.1346], ["W", 0.3489, 0.5366, 0.0678], ["Se", 0.016, 0.2045, 0.0026], ["Se", 0.0158, 0.2039, 0.1352], ["W", 0.5158, 0.8695, 0.0674], ["Se", 0.1817, 0.5364, 0.0017], ["Se", 0.1832, 0.5374, 0.1346], ["W", 0.5156, 0.3694, 0.0684], ["Se", 0.182, 0.0371, 0.0025], ["Se", 0.1821, 0.0359, 0.1347], ["W", 0.6815, 0.7034, 0.0677], ["Se", 0.3488, 0.369, 0.0019], ["Se", 0.3502, 0.3712, 0.1348], ["W", 0.8495, 0.0369, 0.0686], ["Se", 0.5149, 0.7028, 0.001], ["Se", 0.5151, 0.7032, 0.134], ["W", 0.6815, 0.2022, 0.0687], ["Se", 0.349, 0.87, 0.0013], ["Se", 0.3505, 0.8697, 0.1338], ["W", 0.8487, 0.5372, 0.0679], ["Se", 0.5154, 0.2019, 0.0026], ["Se", 0.5151, 0.2028, 0.135], ["W", 0.0148, 0.8695, 0.0684], ["Se", 0.6809, 0.5361, 0.0017], ["Se", 0.6825, 0.5379, 0.1338], ["W", 0.016, 0.3706, 0.0687], ["Se", 0.6836, 0.0368, 0.002], ["Se", 0.6815, 0.0353, 0.1347], ["O", 0.3981, 0.4985, 0.3998], ["Al", 0.5765, 0.3837, 0.7474], ["Ta", 0.3029, 0.4999, 0.3357], ["O", 0.7981, 0.9699, 0.709], ["Ta", 0.4144, 0.0549, 0.382], ["Al", 0.6072, 0.7875, 0.5753], ["Al", 0.7927, 0.0449, 0.5056], ["Ta", 0.5075, 0.6271, 0.7543], ["Al", 0.8878, 0.9535, 0.3406], ["Al", 0.9559, 0.3562, 0.7791], ["O", 0.6812, 0.7429, 0.7777], ["O", 0.4458, 0.2338, 0.7759], ["O", 0.9792, 0.9653, 0.786], ["O", 0.9537, 0.0567, 0.5155], ["O", 0.7132, 0.7828, 0.6242], ["O", 0.3255, 0.8594, 0.3559], ["O", 0.8211, 0.2057, 0.7463], ["O", 0.6113, 0.2668, 0.5869], ["Ta", 0.7172, 0.574, 0.5029], ["O", 0.8177, 0.3254, 0.8274], ["O", 0.1081, 0.42, 0.741], ["O", 0.9942, 0.2246, 0.659], ["O", 0.2341, 0.9899, 0.7526], ["O", 0.0137, 0.5116, 0.4826], ["Al", 0.3005, 0.1635, 0.7346], ["O", 0.7188, 0.8305, 0.3602], ["O", 0.0538, 0.537, 0.8132], ["O", 0.2495, 0.6227, 0.3786], ["O", 0.4322, 0.7143, 0.5925], ["O", 0.369, 0.2177, 0.5623], ["O", 0.7617, 0.2805, 0.4183], ["O", 0.7453, 0.9859, 0.445], ["O", 0.7477, 0.5973, 0.5763], ["O", 0.3382, 0.0423, 0.8546], ["Al", 0.9944, 0.9167, 0.5104], ["Al", 0.853, 0.5373, 0.3317], ["Al", 0.0041, 0.2243, 0.3805], ["O", 0.4601, 0.9736, 0.5744], ["O", 0.4751, 0.4745, 0.6166], ["O", 0.8539, 0.1529, 0.3428], ["O", 0.5856, 0.0115, 0.367], ["O", 0.284, 0.7994, 0.7949], ["Ta", 0.8587, 0.5172, 0.819], ["O", 0.0261, 0.6286, 0.3127], ["Al", 0.6013, 0.5435, 0.2715], ["Ta", 0.7004, 0.1228, 0.8139], ["O", 0.6488, 0.6873, 0.2346], ["O", 0.4401, 0.1857, 0.4409], ["O", 0.2293, 0.4147, 0.6474], ["O", 0.5088, 0.4378, 0.4941], ["Ta", 0.6367, 0.1146, 0.5789], ["O", 0.5347, 0.0422, 0.7787], ["O", 0.7673, 0.4455, 0.4936], ["Al", 0.1379, 0.3105, 0.7026], ["O", 0.2405, 0.8333, 0.2512], ["Ta", 0.7239, 0.2108, 0.3518], ["O", 0.6786, 0.9584, 0.5572], ["O", 0.1287, 0.991, 0.4683], ["Ta", 0.8552, 0.7515, 0.6244], ["O", 0.3714, 0.2082, 0.6711], ["Ta", 0.3716, 0.2544, 0.4898], ["O", 0.1419, 0.3419, 0.3429], ["O", 0.2485, 0.0381, 0.3662], ["O", 0.6338, 0.1193, 0.8823], ["Al", 0.9729, 0.6346, 0.4522], ["O", 0.5376, 0.3093, 0.8869], ["O", 0.6664, 0.6329, 0.4346], ["O", 0.691, 0.4824, 0.7951], ["Al", 0.1606, 0.5298, 0.5201], ["O", 0.9095, 0.9631, 0.2731], ["O", 0.7558, 0.9969, 0.8199], ["O", 0.0745, 0.3435, 0.5451], ["O", 0.2687, 0.7234, 0.5088], ["O", 0.8617, 0.5855, 0.3989], ["Al", 0.3643, 0.9738, 0.7995], ["O", 0.9793, 0.8719, 0.5782], ["Al", 0.8615, 0.3427, 0.4756], ["O", 0.1729, 0.2042, 0.7416], ["Ta", 0.2033, 0.6284, 0.7659], ["O", 0.4756, 0.4573, 0.7384], ["Al", 0.3385, 0.7993, 0.5715], ["O", 0.0152, 0.0578, 0.8909], ["Ta", 0.1011, 0.6419, 0.6474], ["O", 0.0212, 0.0817, 0.3824], ["O", 0.9557, 0.4314, 0.6424], ["O", 0.1299, 0.7564, 0.43], ["O", 0.593, 0.404, 0.2413], ["O", 0.2692, 0.6022, 0.28], ["O", 0.9824, 0.2714, 0.4464], ["O", 0.9542, 0.7146, 0.8045], ["O", 0.7352, 0.5952, 0.3206], ["O", 0.3535, 0.6091, 0.7894], ["O", 0.5406, 0.1906, 0.3378], ["O", 0.2412, 0.6412, 0.6884], ["O", 0.0954, 0.7183, 0.7207], ["O", 0.7118, 0.1268, 0.6436], ["Al", 0.0666, 0.3743, 0.6143], ["Ta", 0.2972, 0.7699, 0.4323], ["O", 0.9382, 0.8275, 0.6943], ["Al", 0.3993, 0.2118, 0.8486], ["O", 0.2018, 0.7954, 0.608], ["Al", 0.3851, 0.5655, 0.6351], ["Al", 0.8304, 0.1233, 0.6883], ["Ta", 0.0813, 0.1446, 0.8258], ["O", 0.0104, 0.2538, 0.82], ["O", 0.882, 0.4612, 0.7425], ["O", 0.1585, 0.5592, 0.5898], ["Al", 0.8264, 0.4464, 0.6777], ["O", 0.4875, 0.7617, 0.431], ["Al", 0.8012, 0.9156, 0.7712], ["Al", 0.0649, 0.23, 0.4962], ["Al", 0.7776, 0.699, 0.3786], ["Al", 0.6343, 0.9005, 0.3963], ["O", 0.2204, 0.2614, 0.4722], ["O", 0.6461, 0.3866, 0.682], ["Ta", 0.2089, 0.7146, 0.307], ["Al", 0.095, 0.9801, 0.3999], ["O", 0.9048, 0.73, 0.4891], ["O", 0.9445, 0.8428, 0.3719], ["O", 0.435, 0.4928, 0.2973], ["O", 0.3121, 0.534, 0.496], ["Ta", 0.4762, 0.6018, 0.4606], ["O", 0.9093, 0.6155, 0.6484], ["Ta", 0.044, 0.8408, 0.7521], ["O", 0.8042, 0.3722, 0.3139], ["O", 0.7818, 0.1978, 0.5226], ["O", 0.8448, 0.5328, 0.8922], ["O", 0.6095, 0.6902, 0.5217], ["O", 0.4859, 0.6702, 0.6878], ["O", 0.4097, 0.9529, 0.4466], ["O", 0.2617, 0.2408, 0.8435], ["Ta", 0.4902, 0.321, 0.6213], ["H", 0.7339, 0.767, 0.2421], ["H", 0.2077, 0.886, 0.2334], ["H", 0.9469, 0.049, 0.2554], ["H", 0.5574, 0.3211, 0.2609], ["H", 0.5893, 0.4056, 0.8903], ["H", 0.0583, 0.0322, 0.918], ["H", 0.6102, 0.1837, 0.8971], ["H", 0.844, 0.4833, 0.9236]]}, "definitions": "The barrier for holes is the channel's valence edge less the insulator's, and that for electrons is the insulator's conduction edge less the channel's. By our own rule, the glass's valence edge passes over one filled level for every 20 anions, which in oxides usually puts it 0.2 to 0.7 eV under the highest, and with nitrogen can put it further. Its conduction edge passes over up to as many empty levels that are spread over fewer than ten atoms.", "run_times": ["r²SCAN and HSE06 on the channel in our DFT code, 2 runs (3 to 12 atoms): 24 to 45 s each on 16 vCPUs (AMD EPYC, Intel Xeon).", "melt, quench and vibrations of the glass with PET-MAD, 6 runs (110 atoms): 2,132 to 2,252 s each on 4 vCPUs (AMD EPYC).", "r²SCAN relaxation of the glass in our DFT code, 6 runs (110 atoms): 205 to 323 s each on 16 vCPUs (AMD EPYC, Intel Xeon).", "levels of the glass in our DFT code, once with HSE06 and twice with dielectric-dependent PBE0, 6 runs (110 atoms): 183 to 778 s each on 16 vCPUs (AMD EPYC, Intel Xeon).", "melt and quench of the film with PET-MAD, 16 runs (140 atoms): 968 to 2,696 s each on 4 vCPUs (AMD EPYC, Intel Xeon).", "relaxation of the sheet on the film with PET-MAD and D3, 16 runs (176 atoms): 265 to 704 s each on 4 vCPUs (AMD EPYC, Intel Xeon).", "r²SCAN+rVV10 relaxation of the stack in our DFT code, 16 runs (176 atoms): 73 to 151 s each on 16 vCPUs (AMD EPYC, Intel Xeon)."]}